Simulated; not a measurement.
{"formula": "KNbO3", "space_group": "Pm-3m", "property": "relaxed structure and ground state", "method": {"name": "LDA", "program": "dft", "in_general": "The crystal is relaxed with density functional theory in a plane-wave PAW code, using LDA, the local density approximation, with spin. DFT starts from a learned potential's guess (PET-MAD or PET-OMat) where that lies near the starting structure, and from the starting structure too where the guess goes far. A few collinear magnetic orders are tried wherever a moment survives, and the relaxation keeps the starting symmetry unless such an order lowers it. All this is at 0 K, for perfectly ordered crystals, without zero-point energy, spin–orbit coupling, a Hubbard U or long-range dispersion forces.", "caveats": ["Its PAW files were made for PBE, and in tests two programs' LDA formation energies typically differed by 0.01 eV per atom, and by 0.02 in oxides."]}, "values": {"volume_Å3_per_atom": 12.36, "density_g_per_cm3": 4.84, "formation_energy_eV_per_atom": -2.876, "band_gap_eV": 1.55, "least_direct_gap_eV": 2.19, "magnetic_order": "none"}, "structure": {"cell": {"a": 3.954}, "sites": [["K", "1a", 0, 0, 0], ["Nb", "1b", 0.5, 0.5, 0.5], ["O", "3c", 0, 0.5, 0.5]], "relaxed_in": "LDA", "starting_structure": "a calculated one from the Materials Project", "before_relaxation": {"space_group": "Pm-3m", "cell": {"a": 4.09}, "sites": [["K", "1a", 0, 0, 0], ["Nb", "1b", 0.5, 0.5, 0.5], ["O", "3c", 0, 0.5, 0.5]]}}, "measured": ["Measured at an unlisted temperature, in space group Amm2: a = 3.971 Å, b = 5.697 Å and c = 5.720 Å (Katz and Megaw, Acta Crystallographica, 1967; COD 2310011). The relaxed volume is 4.5% smaller. The relaxed crystal is more symmetric than the measured one: its cell's shape differs by strains of up to 1.1%, and its atoms are displaced by up to 0.12 Å."], "notes_on_the_results": {"notes": ["Relaxed KNbO₃: space group Pm-3m, 5 atoms in the primitive cell, 12.36 Å³ per atom, 4.84 g/cm³", "Neighbours: K has 12 O at 2.80 Å [KO₁₂ cuboctahedron]. Nb has 6 O at 1.98 Å [NbO₆ octahedron]. O has 2 Nb at 1.98 Å (180° apart) and 4 K at 2.80 Å. The shortest K–Nb distance is 3.42 Å, K–K 3.95 Å and Nb–Nb 3.95 Å.", "Formation energy: −2.876 eV per atom, from bcc K (space group Im-3m), bcc Nb (space group Im-3m) and O₂ molecules.", "Magnetism: no moments survive from a start with parallel spins.", "Band gap (LDA): 1.55 eV, indirect, from R to Γ. The least direct gap is 2.19 eV, at Γ."]}, "run_times": {"this_calculation": ["The learned potential PET-MAD, first guess at the structure, which DFT may not use (5 atoms): 11 s on 4 vCPUs (AMD EPYC).", "LDA single point, 2 runs (5 atoms): 1 s (128 k-points, spin-polarised) and 2 s (686 k-points) on 4 vCPUs (Intel Xeon).", "LDA relaxation (5 atoms, 128 k-points, 4 steps): 2 s on 4 vCPUs (Intel Xeon).", "LDA single point with band energies, 2 runs (5 atoms, 128 k-points): 1 s (bands at 4 k-points) and 2 s (bands at 44 k-points) on 4 vCPUs (Intel Xeon).", "Together these used 76 vCPU-seconds."]}}